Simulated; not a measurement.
{"formula": "Mg2TeS", "space_group": "P3m1", "property": "point defect", "of": {"defect": "interstitial H"}, "method": {"name": "r²SCAN+rVV10 supercell at one k-point, searched from several starting structures in PBEsol, corrected for its size, and set against HSE06's band edges", "program": "VASP 6.6.1, with our DFT code for the band edges and the permittivity, and pydefect 0.10.1 for the correction", "known_error": "Hydrogen's levels were 0.07 eV from measured ones on average in eight semiconductors; formation energies were 0.5 eV off for Schottky and Frenkel pairs, nearly all in halides, and a like calculation of neutral oxygen vacancies was 0.8 eV off."}, "notes": ["Charges from +1 to −1 were calculated, in a supercell of 48 atoms whose images lie 11.0 Å apart. There, at one mean-value k-point, away from Γ, VASP relaxed eleven defect structures with PBEsol, and then, with r²SCAN+rVV10, the best at each charge that the defect held. A relaxation stops, often at its first step in the second functional, once it is predicted to gain under 4 meV more in the first or 8 meV in the second, and that gain is counted. One that runs out of steps may have up to 50 meV left. The size correction (after Kumagai and Oba) uses a static permittivity of 7.0 to 7.7 by axis.", "H₂ is taken as no richer than at 1000 K and 1 bar, and all else is at 0 K. Steam and hydrogen's other gaseous compounds are counted only as solids at 0 K, so in a crystal that hydrogen reduces easily the true formation energy is higher.", "Only its likeliest places were calculated, so a lower one may have been missed. Only the nearest neighbours are listed, so longer bonds may be left out.", "The remaining notes are on the crystal's structure and ground state.", "The gap in r²SCAN+rVV10 is typically 20 to 30% too narrow, by our tests.", "With spin–orbit coupling a gap in r²SCAN+rVV10 is usually too narrow, so it needn't be nearer the real one than the gap without."], "caution": "Some of these results are doubtful; see the notes after them.", "values": {"host_band_gap_eV": 2.4, "stable_charges": [1, -1], "transition_levels": [{"charges": "+1/-1", "above_valence_band_eV": 1.15, "below_conduction_band_eV": 1.25}], "formation_energy_with_fermi_level_at_valence_band_top_eV": {"+1": 0.77, "-1": 3.06}, "formation_energy_with_fermi_level_in_mid_gap_eV": 1.87, "growth_for_these_energies": {"favours_the_defect": "most", "chemical_potentials_from_elements_at_0_K_eV": {"H": -0.71}, "in_equilibrium_with": ["H₂ gas at 1000 K and 1 bar"]}}, "structure": {"cell": {"a": 4.275, "c": 6.96}, "sites": [["Mg", "1a", 0, 0, 0], ["Mg", "1b", "1/3", "2/3", 0.4371], ["Te", "1a", 0, 0, 0.5984], ["S", "1b", "1/3", "2/3", 0.0867]], "relaxed_in": "r²SCAN+rVV10", "starting_structure": "a calculated one from the Open Quantum Materials Database"}, "ground_state": {"method": "r²SCAN+rVV10", "program": "our DFT code", "energy_above_hull_meV_per_atom": 91, "magnetic_order": "none"}, "notes_on_the_results": {"notes": ["Aligned by the mean electrostatic potential, HSE06's valence-band top lies 0.30 eV below r²SCAN+rVV10's, and its conduction-band bottom 0.03 eV above r²SCAN+rVV10's, whose gap is 2.07 eV with the supercell's settings. These values leave out spin–orbit coupling, which narrows the ground state's gap by 0.27 eV. Unless it is said below, a deep level stays put while those edges move, so its depth changes by that edge's shift.", "The level (+1/−1) takes more than one electron at once (negative U), and there the charge 0 lies 0.39 eV higher with its hole self-trapped (and its self-interaction taken out).", "At a charge of +1, it has 1 S at 1.33 Å, and one Mg atom has moved 1.8 Å away from it. At a charge of −1, it has 3 Mg at 2.04 Å.", "The following capture's numbers are only for information, and aren't settled, since one of its two states is never stable. At a charge of 0 the defect can capture an electron from the conduction-band bottom, which frees 1.64 eV. The atoms then move, by 4.3 amu^½ Å in mass-weighted distance, and give 0.43 eV to phonons, so the emission peaks at 1.21 eV. Of that relaxation, 0.13 eV is the correction for the cell's size, mostly for the ions' polarisation beyond it. The motion and its forces are only those within the cell. By the forces that set off that motion, the phonons' mean energy is 31 meV, and so the Huang–Rhys factor is 14. That makes the band 0.27 eV wide at half its height in the cold, and 0.37 eV at 300 K. The two states' parabolas cross 0.86 eV up, which is the classical barrier to capture without light. Any error in HSE06's gap passes into these energies. This capture is at the level (0/−1), 0.76 eV above the valence-band top and 1.64 eV below the conduction-band bottom. That isn't among the levels above, since the state at a charge of 0 misses being stable by 0.39 eV where it comes nearest. In that state the hole traps itself. It is shared by two Te, which close from 4.07 to 3.78 Å and hold 47% and 20% of its orbital.", "With the Fermi level at the valence-band top, the formation energy is 2.31 eV at a charge of 0. By these runs that charge is never stable.", "The remaining notes are on the crystal's structure and ground state.", "Another structure of this formula, one from Alexandria in space group I-42d, lies 35 meV per atom below the crystal."]}, "run_times": {"this_property": ["Our DFT code, r²SCAN single point, 2 runs (4 atoms): 9 s (108 k-points) and 10 s (450 k-points) on 4 vCPUs (AMD EPYC).", "Our DFT code, r²SCAN single point with band energies, 2 runs (4 atoms, 108 k-points): 6 s (bands at 3 k-points) and 11 s (bands at 69 k-points) on 4 vCPUs (AMD EPYC).", "Our DFT code, HSE06 single point (4 atoms, 108 k-points): 23 s on 16 vCPUs (Intel Xeon).", "Our DFT code, r²SCAN single point with band energies (4 atoms, 240 k-points, bands at 4 k-points): 4 s on 4 vCPUs (Intel Xeon).", "Our DFT code, r²SCAN DFPT Γ-point phonons, permittivity and Born charges with their ground state (4 atoms, 196 k-points, further k-points of its own for the field's response): 49 s on 4 vCPUs (Intel Xeon).", "pydefect, finite-size charge corrections, 19 runs: 2 to 5 s each on 4 vCPUs (AMD EPYC), summing to 56 s.", "Its runs, timed or not, include those on the perfect crystal, and any on an element, but not those behind its hull of competing phases."]}}